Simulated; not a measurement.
{"formula": "NaNd2OsO6", "space_group": "P2_1/c", "property": "electric field gradients and quadrupole couplings", "method": {"name": "r²SCAN", "program": "our DFT code", "known_error": "These runs use our DFT code's usual PAW data, as the ground state did."}, "notes": ["The gradients are for atoms at rest. Vzz is the tensor's principal value of largest size. A coupling is the size of eQVzz/h, for the isotope's tabulated quadrupole moment Q (Stone, IAEA, INDC(NDS)-0833, 2021). A site's number counts its element's sites in the structure's order.", "Spin–orbit coupling is left out, which can move the gradients at and beside Os. In our tests it moved some heavy elements' by next to nothing, and Bi's in Bi₂Se₃ by over half.", "We haven't compared a gradient at Os with measurement, so the known error doesn't cover it.", "The gradients are those of the magnetic state, whose order, uneven filling of the orbitals or slight distortion can give a site a gradient or an asymmetry that the structure's symmetry forbids. Where it makes a site's atoms differ, the largest is given. An NQR line leaves out the hyperfine field of that order, which would split it.", "The gradient at Os depends on how its open d shell is filled, which spin–orbit coupling, left out here, can change. In our tests on four salts of Fe with nearly degenerate d orbitals, the splittings were mostly 1.6 to 3 times too large.", "Any hyperfine field from the 4f moments of Nd is left out.", "The remaining notes are on the crystal's structure and ground state.", "Nd is calculated as trivalent, with its 4f electrons held in the core, so their moment and levels are left out. Its PAW file is pslibrary's, regenerated with an added f projector that was set by agreement with VASP.", "With spin–orbit coupling a gap in r²SCAN is usually too narrow, so it needn't be nearer the real one than the gap without.", "The ground state's values with spin–orbit coupling are our DFT code's without it, plus the changes that VASP finds in r²SCAN, since our DFT code can't add it with our PAW files that hold 4f electrons in the core.", "The magnetic orders were compared without spin–orbit coupling, which is strong on Os, and can change which is lowest.", "r²SCAN can choose the wrong magnetic order, or give one to a crystal that really has none."], "caution": "The crystal's structure or ground state is in some doubt; see the notes after the results.", "structure": {"cell": {"a": 5.52, "b": 5.935, "c": 9.6, "beta": 124.08}, "sites": [["Na", "2a", 0, 0, 0], ["Nd", "4e", 0.2259, 0.0716, 0.7471], ["Os", "2d", 0.5, 0, 0.5], ["O", "4e", 0.1564, 0.1742, 0.4486], ["O", "4e", 0.2678, 0.7189, 0.433], ["O", "4e", 0.3864, 0.0481, 0.2684]], "relaxed_in": "r²SCAN", "starting_structure": "a measured one from the Crystallography Open Database"}, "values": {"sites": {"Na": {"Vzz_1e21_V_per_m2": 0.57, "asymmetry": 0.61, "isotope": "23Na", "quadrupole_coupling_size_MHz": 1.44, "highest_NQR_line_MHz": 0.765}, "Nd": {"Vzz_1e21_V_per_m2": null}, "Os": {"Vzz_1e21_V_per_m2": 4.15, "asymmetry": 0.19, "Vzz_axis": "towards a neighbouring O", "isotope": "189Os", "quadrupole_coupling_size_MHz": 86.3, "highest_NQR_line_MHz": 43.4}, "O1": {"Vzz_1e21_V_per_m2": 4.71, "asymmetry": 0.64, "isotope": "17O", "quadrupole_coupling_size_MHz": 2.92, "highest_NQR_line_MHz": 0.819}, "O2": {"Vzz_1e21_V_per_m2": 5.68, "asymmetry": 0.64, "isotope": "17O", "quadrupole_coupling_size_MHz": 3.52, "highest_NQR_line_MHz": 0.987}, "O3": {"Vzz_1e21_V_per_m2": 5.27, "asymmetry": 0.26, "isotope": "17O", "quadrupole_coupling_size_MHz": 3.26, "highest_NQR_line_MHz": 0.967}}}, "ground_state": {"method": "r²SCAN", "program": "our DFT code", "energy_above_hull_meV_per_atom": 0, "magnetic_order_without_4f_moments": "antiferromagnetic"}, "notes_on_the_results": {"notes": ["In 10²¹ V/m², Vzz comes out as −14.1 (asymmetry 0.54) at Nd. That isn't given as a value, since the 4f electrons are frozen as a round shell, which leaves out their own gradient.", "By Löwdin's projections in our DFT code, Os's d orbitals hold 5.72 electrons, and dxy + dx²−y² − (dxz + dyz)/2 − dz² is 0.00, with z along the axis of Vzz. These counts move charge from anions to cations, so they compare only between sites with like neighbours, and to about 0.03 electron. A positive imbalance makes Vzz more positive, but uneven p orbitals, which aren't counted, often outweigh it.", "The remaining notes are on the crystal's structure and ground state.", "The ground state's band edges weren't searched for again with spin–orbit coupling, so its gap with that may be too wide.", "Without a U, the gap in r²SCAN of a compound with moments on an open d shell can be several times too narrow."]}, "run_times": {"this_property": ["Our DFT code, r²SCAN single point with electric field gradients (20 atoms, 160 k-points, spin-polarised): 5.7 min on 4 vCPUs (Intel Xeon).", "Our DFT code, r²SCAN single point (20 atoms, 160 k-points, spin-polarised): 42 s on 16 vCPUs (AMD EPYC).", "Together these used 34 vCPU-minutes."]}}